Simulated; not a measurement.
{"formula": "Na2Ni2NpTe4", "space_group": "C2/m", "property": "relaxed structure and formation energy", "method": {"name": "r²SCAN+rVV10", "program": "dft", "known_error": "On compounds of Pa to Cm in our tests, with or without rVV10, it missed over 50 measured formation enthalpies by 0.07 to 0.08 eV per atom and 147 volumes by 2.2% on average."}, "notes": ["A learned potential took the relaxation's first steps, and DFT finished it. No distortion of lower symmetry was looked for, except any that an order of spins or orbitals brings, so the crystal may be unstable against one.", "The values with spin–orbit coupling rest on a further run, with no atom moved and the spins started along c. All the others leave it out. With Pa to Cm we haven't tested the coupling's effect on the formation energy against measurement, and it can differ much between functionals and between programs.", "The hull is built from a list of measured and predicted phases of these elements, in the same method. Most of those were relaxed by a learned potential and then loosely by DFT, which in a few left the potential's cell as it was.", "In our tests the cohesive energies of 22 transition metals missed by 0.4 eV per atom on average, and a compound carries its elements' errors in proportion.", "In our tests the cohesive energies of Th to Cm missed by up to 1 eV per atom.", "The states at the Fermi level are averaged over about 0.1 eV.", "A label such as Te1 counts that element's sites, in the structure's order.", "The formation energy is relative to bcc Na, ferromagnetic fcc Ni, α-Np and trigonal Te.", "Our list of phases has no other structure of this formula, so none was compared.", "A partly filled 5f shell has several states in r²SCAN, and a calculation can end in one that is up to 0.1 eV per atom above the lowest, with another gap and another ranking of the magnetic orders. In our tests, r²SCAN's volumes for metals with moments on uranium, plutonium or americium ran from 6% too small to 15% too large.", "The moments on neptunium are the spins alone, without the orbital moment, which opposes the spin and is usually as large or larger. The real moments on neptunium, and their order, may be quite different, and in many such metals they vanish.", "Neptunium has no stable isotope, so this crystal is radioactive.", "DFT can miss strong correlation in the 5f bands of neptunium, so the real states at the Fermi level may be quite different.", "r²SCAN+rVV10 can give a metal moments that are too large, or that the real one lacks, and can choose the wrong order."], "caution": "Some of these results are doubtful; see the notes after them.", "structure": {"cell": {"a": 15.481, "b": 4.117, "c": 8.061, "beta": 112.25}, "sites": [["Na", "4i", 0.1264, 0, 0.5506], ["Ni", "4i", 0.3029, 0, -0.0039], ["Np", "2a", 0, 0, 0], ["Te", "4i", 0.2121, 0, 0.2081], ["Te", "4i", 0.4703, 0, 0.251]], "relaxed_in": "r²SCAN+rVV10", "before_relaxation": {"source": "a calculated one from the Alexandria database", "space_group": "C2/m", "cell": {"a": 15.211, "b": 4.143, "c": 8.06, "beta": 110.9}, "sites": [["Na", "4i", 0.1298, 0, 0.5578], ["Ni", "4i", 0.3126, 0, 0.0003], ["Np", "2a", 0, 0, 0], ["Te", "4i", 0.2106, 0, 0.1973], ["Te", "4i", 0.4774, 0, 0.2536]]}}, "values": {"formation_energy_eV_per_atom": -0.738, "energy_above_hull_meV_per_atom": 110, "cohesive_energy_eV_per_atom": 3.74, "band_gap_eV": 0.0, "states_at_fermi_level_per_eV_per_atom": 0.45, "unenhanced_sommerfeld_coefficient_mJ_per_K2_per_mol_of_atoms": 1.05, "density_g_per_cm3": 6.36, "volume_Å3_per_atom": 26.41, "magnetic_order": "ferrimagnetic", "kind_of_order_is_decided_in_this_method": false, "net_moment_μB_per_formula_unit": 1.47, "formation_energy_with_spin_orbit_eV_per_atom": -0.72, "band_gap_with_spin_orbit_eV": 0.0, "states_at_fermi_level_with_spin_orbit_per_eV_per_atom": 0.48, "dimensions_of_bonding": 3, "is_polar": false, "nearest_neighbours_Å": {"Ni–Te": 2.59, "Np–Te": 3.04, "Na–Te": 3.25}, "neighbours": {"Na": "7 Te at 3.25 to 3.49 Å", "Ni": "4 Te (3 at 2.59 and 1 at 2.63 Å) and 2 Ni at 2.65 Å [NiTe₄ tetrahedron, angles 96 to 119°]", "Np": "6 Te (4 at 3.04 and 2 at 3.07 Å) [NpTe₆ octahedron, angles 85 to 95°]", "Te1": "3 Ni at 2.59 Å, 1 Np at 3.07 Å and 3 Na (2 at 3.25 and 1 at 3.49 Å)", "Te2": "1 Ni at 2.63 Å, 2 Np at 3.04 Å and 4 Na (2 at 3.29 and 2 at 3.39 Å)"}, "shortest_distances_of_other_pairs_Å": {"Na–Ni": 3.6, "Ni–Np": 3.67, "Na–Na": 3.68}, "lowest_mixture_of_other_formulas": [{"formula": "NaNpTe2", "space_group": "R-3m", "share_of_atoms": 0.444, "formation_energy_eV_per_atom": -1.338, "structure_is_from": "Alexandria"}, {"formula": "Ni3Te2", "space_group": "R32", "share_of_atoms": 0.278, "formation_energy_eV_per_atom": -0.168, "structure_is_by_analogy": true}, {"formula": "Na2Te", "space_group": "Fm-3m", "share_of_atoms": 0.167, "formation_energy_eV_per_atom": -1.104, "structure_is_from": "the Materials Project"}, {"formula": "NiTe", "space_group": "R3m", "share_of_atoms": 0.111, "formation_energy_eV_per_atom": -0.208, "structure_is_by_analogy": true}], "energy_above_that_mixture_meV_per_atom": 110}, "notes_on_the_results": {"notes": ["Through its 7 Te, Na shares faces with 3 Na and 1 Np, edges with 4 Na, 3 Ni and 1 Np, and corners with 7 Ni and 6 Np. Through its 4 Te, Ni shares edges with 3 Na, 2 Ni and 2 Np, and corners with 7 Na, 2 Ni (Ni–Te–Ni 105°) and 1 Np. Through its 6 Te, Np shares faces with 2 Na, edges with 2 Na, 4 Ni and 2 Np, and corners with 12 Na and 2 Ni.", "The Ni₃Te₂ in the mixture lies 9 meV per atom below a measured form, which is in space group P2_1/m (COD 1533591).", "The magnetic order is undecided, since the lowest states are too close to rank with confidence."]}, "run_times": {"relaxation_and_ground_state": ["The learned potential PET-OMat, first guess at the structure, which DFT may not use (9 atoms): 10 s on 4 vCPUs (AMD EPYC).", "r²SCAN+rVV10 single point (9 atoms, 48 k-points, spin-polarised): 8.4 min on 4 vCPUs (Intel Xeon).", "r²SCAN+rVV10 single point, 18 runs (spin-polarised): from 22 s (9 atoms, 144 k-points, light settings) to 8.7 min (18 atoms, 72 k-points, light settings) on 16 vCPUs (Intel Xeon), summing to 42 min.", "r²SCAN+rVV10 single point (18 atoms, 240 k-points, spin-polarised): 16 min on 32 vCPUs (Intel Xeon).", "r²SCAN+rVV10 relaxation, with its SCF unconverged (9 atoms, 200 k-points, spin-polarised, 8 steps): 13 min on 16 vCPUs (Intel Xeon).", "r²SCAN+rVV10 relaxation, 2 runs (spin-polarised): 19 min (18 atoms, 96 k-points, 9 steps) and 45 min (9 atoms, 200 k-points, 17 steps) on 16 vCPUs (Intel Xeon).", "r²SCAN+rVV10 single point with band energies (9 atoms, 480 k-points, bands at 239 k-points, spin-polarised): 2.1 min on 16 vCPUs (Intel Xeon).", "r²SCAN+rVV10 single point with density of states (9 atoms, 80 k-points, 640-point k-mesh for the density of states, spin-polarised): 80 s on 16 vCPUs (Intel Xeon).", "r²SCAN+rVV10+SOC single point with density of states (9 atoms, 80 k-points, 640-point k-mesh for the density of states): 28 min on 16 vCPUs (Intel Xeon).", "Together these used 50 vCPU-hours."]}}